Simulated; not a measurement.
{"formula": "C6H7N2NaO6", "space_group": "P-1", "property": "effective masses", "method": {"name": "r²SCAN+rVV10 without spin–orbit coupling or phonons, as the bare bands' conductivity masses, averaged over each edge's carriers at 300 K", "program": "The DFT code and BoltzTraP2 26.3.1"}, "notes": ["A carrier's mass is the harmonic mean over directions.", "The distance to the next band is the least at one k-point, among the states within 0.1 eV of the edge.", "A density-of-states mass gives the effective density of states at 300 K, and can lie under the conductivity mass where a band isn't parabolic.", "Values are capped at 50 mₑ. A heavier mass is only rough, and the interpolation's noise can make it far too light.", "Coordinates of k are in the reciprocal axes of the conventional cell.", "The remaining notes are on the crystal's structure and ground state.", "The gap in r²SCAN+rVV10 is typically 20 to 30% too narrow, by our tests."], "caution": "Some of these results are doubtful; see the notes after them.", "values": {"electron_mass_mₑ": 9.7, "electron_masses_by_direction_mₑ": {"at 3° from b": 3.8, "at 13° from the normal to the ab plane": 27, "at 6° from the normal to the bc plane": "over 50"}, "electron_density_of_states_mass_mₑ": 8.9, "effective_density_of_conduction_states_at_300_K_per_cm3": 6.6e+20, "conduction_bottom_at": "zone-boundary point k = (0.5, 0.5, 0.5)", "distance_to_the_next_conduction_band_eV": 0.19, "hole_mass_mₑ": 16, "hole_masses_by_direction_mₑ": {"at 16° from [1−11]": 8.5, "at 22° from the normal to the bc plane": 27, "at 10° from [011]": 32}, "hole_density_of_states_mass_mₑ": 11, "effective_density_of_valence_states_at_300_K_per_cm3": 9.1e+20, "valence_top_at": "zone-boundary point k = (0.5, 0.5, 0.5)", "distance_to_the_next_valence_band_eV": 0.0}, "structure": {"cell": {"a": 7.494, "b": 7.701, "c": 8.247, "alpha": 70.65, "beta": 71.71, "gamma": 85.95}, "sites": [["Na", "2i", 0.2235, 0.0246, 0.359], ["C", "2i", 0.1444, 0.6463, 0.2567], ["C", "2i", 0.2686, 0.3417, 0.9286], ["C", "2i", 0.3555, 0.6472, 0.1824], ["C", "2i", 0.3594, 0.8769, 0.8796], ["C", "2i", 0.3714, 0.4624, 0.7619], ["C", "2i", 0.4583, 0.7625, 0.0117], ["O", "2i", 0.0443, 0.5131, 0.2893], ["O", "2i", 0.0667, 0.8393, 0.6474], ["O", "2i", 0.0856, 0.7955, 0.2955], ["O", "2i", 0.1911, 0.8306, 0.9166], ["O", "2i", 0.257, 0.2024, 0.54], ["O", "2i", 0.4547, 1.0041, 0.7442], ["N", "2i", 0.3541, 0.2324, 0.042], ["N", "2i", 0.441, 0.5324, 0.2934], ["H", "2i", 0.0605, 0.2114, 0.6416], ["H", "2i", 0.024, 0.7129, 0.6787], ["H", "2i", 0.1091, 0.8443, 0.7478], ["H", "2i", 0.1162, 0.3338, 0.9702], ["H", "2i", 0.3189, 0.3248, 0.4689], ["H", "2i", 0.3021, 0.5557, 0.6718], ["H", "2i", 0.3339, 0.1301, 0.618]], "relaxed_in": "r²SCAN+rVV10", "starting_structure": "a measured one from the Crystallography Open Database"}, "ground_state": {"method": "r²SCAN+rVV10", "program": "dft", "energy_above_hull_meV_per_atom": 170, "magnetic_order": "none"}, "notes_on_the_results": {"notes": ["Electrons, whose edge lies at the zone-boundary point k = (0.5, 0.5, 0.5): 3.84 mₑ at 3° from b, 26.7 at 13° from the normal to the ab plane and 83 at 6° from the normal to the bc plane, with a harmonic mean of 9.68. Their density-of-states mass, with all bands and valleys, is 8.88 mₑ. At the edge's own wavevector, the next band lies 0.44 eV higher. Among the states within 0.1 eV of the edge, that vertical distance falls to about 0.19 eV.", "The remaining notes are on the crystal's structure and ground state.", "Its volume ends 5% smaller than in the measured structure from which it began. The calculation leaves out thermal and zero-point expansion."], "on_the_method": {"known_error": "We have no test on bands as narrow as its electrons' and holes', whose masses depend strongly on the functional, and whose real carriers often hop as small polarons."}}, "run_times": {"this_property": ["r²SCAN+rVV10 single point with band energies, 5 runs (44 atoms, 3×3×3 k-mesh): from 12 s (bands at 76 k-points) to 38 s (bands at 320 k-points) on 16 vCPUs (AMD EPYC), summing to 2.1 min.", "BoltzTraP2, band interpolation and Boltzmann transport (44 atoms, 7 bands, 437 irreducible k-points): 8 s on 4 vCPUs (AMD EPYC).", "Together these used 34 vCPU-minutes."]}}